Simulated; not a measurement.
{"formula": "ZnSiF6", "space_group": "P-31c", "property": "vacancy", "of": {"defect": "F vacancy", "charge": 0}, "method": {"name": "r²SCAN supercell, relaxed in a fixed cell", "program": "dft", "known_error": "In 25 pure metals the vacancy's energy was 0.3 eV from the measured one on average and up to 1.1 eV off, and five vacancies other than O's in compounds with a gap were 0.2 to 1.1 eV too low; no alloy or metallic compound was checked, and of magnetic compounds only two oxides, whose O vacancies were 0.3 and 0.9 eV too high."}, "notes": ["It is in a supercell of 112 atoms that repeats every 10.0 Å.", "In the compound the chemical potential of F is at most its element's, and wherever it is lower, the vacancy costs less by as much.", "Only the neutral defect was calculated, though in a crystal with a gap a charged one may cost less.", "The remaining notes are on the crystal's structure and ground state.", "The gap of a halide in r²SCAN is typically 25 to 35% too narrow, by our tests."], "caution": "The crystal's structure or ground state is in some doubt; see the notes after the results.", "structure": {"cell": {"a": 4.743, "c": 8.795}, "sites": [["Zn", "2c", "1/3", "2/3", 0.25], ["Si", "2b", 0, 0, 0], ["F", "12i", 0.0194, 0.3008, 0.1113]], "relaxed_in": "r²SCAN", "starting_structure": "a calculated one from the Alexandria database"}, "values": {"formation_energy_with_its_atom_put_in_its_element_eV": 6.32, "the_same_with_no_atom_moved_eV": 6.47, "element_as": "F₂ molecules", "change_of_net_moment_muB": 1.0}, "ground_state": {"method": "r²SCAN", "program": "dft", "energy_above_hull_meV_per_atom": 13, "magnetic_order": "none"}, "notes_on_the_results": {"notes": ["Relaxing moves the nearest atoms: 1 Si by 0.02 Å inwards; 1 Zn by 0.36 Å inwards.", "The crystal's gap in r²SCAN is 6.76 eV, and the vacancy leaves 1.0 electrons in it, about 4.1 eV above the valence band, and 1.0 empty states in it, about 5.9 eV above the valence band.", "A learned potential (PET-OMat) gave DFT its first guess, and found no other low minimum by pushing the atoms around this vacancy. From the undistorted crystal, DFT reached the same energy.", "The remaining notes are on the crystal's structure and ground state.", "The crystal lies 13 meV per atom above another structure of this formula, one built by analogy with a form of ZnSnF₆, in space group R-3."]}, "run_times": {"this_property": ["The learned potential PET-OMat, relaxations of a supercell with a vacancy (111 atoms, 1 defect position): 77 s on 16 vCPUs (Intel Xeon).", "r²SCAN relaxation in a fixed cell, 5 runs (8 k-points): from 43 s (111 atoms, 7 steps) to 1.8 min (111 atoms, spin-polarised, 7 steps) on 16 vCPUs (AMD EPYC), summing to 5.6 min.", "r²SCAN single point, 7 runs: from 13 s (16 atoms, 189 k-points) to 1.8 min (111 atoms, 3×3×3 k-mesh, spin-polarised) on 16 vCPUs, summing to 6.5 min.", "r²SCAN single point (16 atoms, 56 k-points): 11 s on 4 vCPUs (Intel Xeon).", "Together these used 3.6 vCPU-hours.", "Its runs, timed or not, include those on the perfect crystal, but not any shared ones behind its element's energy."]}}